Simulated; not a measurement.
{"formula": "La10Ge3Te3", "space_group": "P-62m", "property": "electric field gradients and quadrupole couplings", "method": {"name": "r²SCAN", "program": "dft", "known_error": "In our tests on 74 crystals, none a known magnet or with a U, 83 quadrupole couplings lay typically 10% from the measured ones, but small ones can be far off, and in four salts with nearly degenerate d orbitals Fe's Mössbauer splittings were mostly 1.6 to 3 times too large."}, "notes": ["The gradients are for atoms at rest. Vzz is the tensor's principal value of largest size. A coupling is the size of eQVzz/h, for the isotope's tabulated quadrupole moment Q (Stone, IAEA, INDC(NDS)-0833, 2021). A site's number counts its element's sites in the structure's order.", "Spin–orbit coupling is left out, which can move the gradients at and beside Te. In our tests it moved some heavy elements' by next to nothing, and Bi's in Bi₂Se₃ by over half.", "The gradients are those of the magnetic state, whose order, uneven filling of the orbitals or slight distortion can give a site a gradient or an asymmetry that the structure's symmetry forbids. Where it makes a site's atoms differ, the largest is given. An NQR line leaves out the hyperfine field of that order, which would split it."], "caution": "Some of these results are doubtful; see the notes after them.", "values": {"sites": {"La1": {"Vzz_1e21_V_per_m2": -13.0, "asymmetry": 0.49, "Vzz_axis": "at right angles to c (towards a neighbouring Ge)", "isotope": "139La", "quadrupole_coupling_size_MHz": 64.8, "highest_NQR_line_MHz": 13.5}, "La2": {"Vzz_1e21_V_per_m2": 3.43, "asymmetry": 0.93, "Vzz_axis": "at right angles to c (towards a neighbouring Te)", "isotope": "139La", "quadrupole_coupling_size_MHz": 17.1, "highest_NQR_line_MHz": 3.33}, "La3": {"Vzz_1e21_V_per_m2": 14.4, "asymmetry": 0.0, "Vzz_axis": "along c (towards a neighbouring La)", "isotope": "139La", "quadrupole_coupling_size_MHz": 71.5, "highest_NQR_line_MHz": 15.3}, "Ge": {"Vzz_1e21_V_per_m2": 3.94, "asymmetry": 0.93, "isotope": "73Ge", "quadrupole_coupling_size_MHz": 18.7, "highest_NQR_line_MHz": 2.88}, "Te": {"Vzz_1e21_V_per_m2": 3.24, "asymmetry": 0.08}}}, "structure": {"cell": {"a": 9.386, "c": 6.586}, "sites": [["La", "3f", 0.254, 0, 0], ["La", "3g", 0.7456, 0, 0.5], ["La", "4h", "1/3", "2/3", 0.2419], ["Ge", "3f", 0.6215, 0, 0], ["Te", "3g", 0.3859, 0, 0.5]], "relaxed_in": "r²SCAN", "starting_structure": "a calculated one from the Alexandria database"}, "ground_state": {"method": "r²SCAN", "program": "dft", "energy_above_hull_meV_per_atom": 79, "magnetic_order": "ferromagnetic"}, "notes_on_the_results": {"notes": ["At La3, a coarser mesh of k-points changes the gradient by 6%.", "At Ge and Te, a coarser mesh of k-points may change the gradient by up to a quarter, or by 0.04 × 10²¹ V/m² where it is small.", "Where the asymmetry is near 1, Vzz's sign and axis say little.", "The remaining notes are on the crystal's structure and ground state.", "DFT often gives a metal weak moments that the real one lacks, so this one's may not be real."]}, "run_times": {"this_property": ["r²SCAN single point with electric field gradients, 2 runs (16 atoms, spin-polarised): 2.6 min (490 k-points) and 9.2 min (216 k-points) on 16 vCPUs (AMD EPYC)."]}}